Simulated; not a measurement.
{"formula": "AgGaTe2", "space_group": "I-42d", "property": "sound speeds, the Debye temperature, and rough estimates of the thermal conductivity", "method": {"name": "Christoffel's equation for sound, starting from the crystal as relaxed in optB86b-vdW", "program": "VASP 6.6.1", "run_in": "optB86b-vdW", "by_quantity": ["Debye temperature, longitudinal speed of sound, transverse speed of sound: optB86b-vdW, from the elastic constants"], "in_general": "The elastic constants, from strained cells in the ground state's own method, give the speeds and the Debye temperature. Cahill's model gives the conductivity of a glass, and Slack's formula a rough one for the crystal, with no scattering calculated and the anharmonicity guessed from Poisson's ratio. In our test on 51 measured crystals, with r²SCAN's elastic constants, Slack's was typically off by a factor of 2.6, either way. The ground state's own program gives the stresses. Our own scripts fit the elastic constants to them, and apply the published formulas."}, "structure": {"cell": {"a": 6.361, "c": 12.167}, "sites": [["Ag", "4a", 0, 0, 0], ["Ga", "4b", 0, 0, 0.5], ["Te", "8d", 0.2648, 0.25, 0.125]], "relaxed_in": "optB86b-vdW", "starting_structure": "a measured one from the Crystallography Open Database"}, "values": {"longitudinal_sound_speed_of_a_polycrystal_in_km/s": 3.36, "shear_sound_speed_of_a_polycrystal_in_km/s": 1.65, "Debye_mean_of_the_sound_speeds_in_km/s": 1.83, "highest_sound_speed_in_any_direction_in_km/s": 3.56, "lowest_sound_speed_in_any_direction_in_km/s": 1.27, "acoustic_impedance_of_a_polycrystal_in_MRayl": 19.6, "Debye_temperature_from_the_elastic_constants_in_K": 174, "least_lattice_thermal_conductivity_at_300_K_by_Cahill's_model_in_W/(m_K)": 0.37, "lattice_thermal_conductivity_at_300_K_by_Slack's_formula_in_W/(m_K)": 1.0}, "notes_on_the_results": {"notes": ["Sound, from the elastic constants by VASP's optB86b-vdW: in a polycrystal 3.36 km/s lengthwise and 1.65 in shear, from a bulk modulus of 44.9 GPa, a shear modulus of 15.8 GPa and a density of 5.84 g/cm³. Its acoustic impedance is 19.6 MRayl.", "The three waves' speeds in km/s are 3.20, 1.96 and 1.92 along a; 3.06, 1.92 and 1.92 along c. Over all directions they range from 1.27 to 3.56.", "Debye temperature: 174 K, from a mean speed of 1.83 km/s, which is over the single crystal's directions and weights the slowest waves most.", "Cahill's model gives 0.37 W/(m K) at 300 K for the conductivity that its lattice would have as a glass, which is roughly the least that it could have.", "Slack's formula gives 1 W/(m K) at 300 K, for 8 atoms in the primitive cell and a Grüneisen parameter of 2.07, which is only guessed from Poisson's ratio, 0.34. No scattering of phonons was calculated."]}, "run_times": {"this_calculation": ["The learned potential PET-OMat, finite-difference Hessian to precondition DFT's relaxation, 4 runs (8 atoms): 9 to 10 s each on 4 vCPUs (Intel Xeon), summing to 38 s.", "VASP, optB86b-vdW relaxation in a fixed cell for the elastic constants, 4 runs (8 atoms, 11×11×11 k-mesh): from 12 min (2 steps) to 35 min (3 steps) on 16 vCPUs (AMD EPYC), summing to 89 min.", "Together these used 24 vCPU-hours."]}}